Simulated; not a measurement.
{"material": "amorphous Ge₀.₇Si₀.₃O₂ on monolayer WSe₂", "family": "amorphous insulators on monolayer channels", "design": {"channel": "WSe2", "host": "Ge", "guest": "Si", "share": 0.3, "nitrogen": 0}, "what": "one periodic stack of amorphous Ge₀.₇Si₀.₃O₂ and monolayer WSe₂, with two interfaces", "formula": "W12Ge32H8O96Se24Si14", "method": "A stack is periodic, with one perfect trigonal prismatic sheet of 12 formula units between the two faces of a film of the insulator. The film was melted and quenched alone by the learned potential PET-MAD, with every mass set to 25 u, and four hydrogens on each face, which extra anions balance (two H₂O in an oxide). Restraints kept it within 21 Å, the anions apart, and each hydrogen on an anion near its face. That potential, with D3's dispersion, laid the sheet on the film and set the stack's height. Then r²SCAN+rVV10 relaxed its atoms for up to about eight steps at Γ, and r²SCAN at one other k-point lined up the sheet and the film's middle by the potentials at their atoms. The insulator's edges are medians over 6 cells of the glass alone, which PET-MAD quenched and r²SCAN relaxed. They are from PBE0 with 1/ε∞ of exact exchange, in one snapshot of PET-MAD's zero-point and 300 K vibrations. The sheet is cut from the 2H crystal, as r²SCAN+rVV10 relaxes that. Its edges are the free sheet's in HSE06, each moved as spin–orbit coupling moves r²SCAN's. The code is our DFT code, but for the crystal, the spin–orbit shifts and the glass's ε∞, which are VASP's. VASP is version 6.6.1, in our patched build r9 for the channel, and its unpatched build for the permittivity. Stacks and cells of the glass are tested by their structures, with limits of our own, and those that fail are left out of the means. A stack fails if its film flew apart in the melt, if its film is polarised, if it holds a molecule of N₂, or if it partly crystallised. A cell of the glass fails for either of the last two reasons, and also counts as partly crystallised if neighbouring cations' bond-order vectors q₆ overlap by over 0.5 on average. One with a bond between two anions is also run in r²SCAN on 2×2×2 k-points, and fails unless it has a gap of at least 0.5 eV there. Any that fail several tests are counted under only one. The method's own check against measurements was made without these tests. A film counts as polarised if its ions' formal charges, such as −2 for O, add up to a dipole of over 15 e Å, or if its potential varies by over 1 eV with depth. That potential is r²SCAN's at the atoms, less the bulk glass's, averaged over each of six layers 3 Å deep, and without the part that the two surfaces share in the median of this design's films.", "check_against_measurements": {"summary": "This method failed its check, against 20 barriers for holes by photoemission on MoS₂ and WS₂ of one or more layers. A change of insulator was 1.31 eV off (root mean square), where 0.5 was allowed and predicting no change gives 1.28. The values were 1.0 eV off, and the worst, one each of TiO₂ and ZnO, 2.5 eV. Three changes of channel on silica were 0.95 eV off, against 0.57. Six conduction edges by internal photoemission were from 0.4 eV too low to 1.4 eV too high. These figures are from before hydrogen was tethered to the anions in the melt. The channel's gap, which the barrier for electrons subtracts, is unchecked, as are the density, the permittivity and the bonds.", "properties": {}}, "caveats": ["A stack has a gap if r²SCAN gives it over 0.3 eV at its one k-point. The others are averaged in, and the mean is unsound if they are the majority.", "By our own rule, a cell is partly crystallised if its cations' strongest Bragg peak is over half a perfect crystal's. Glassy ones have 0.15 to 0.4 of it, and some lie between.", "The hybrid's gaps of these glasses can miss those of real films by about 2 eV either way. Silica's is 9.9 eV against a measured 8.9 (Afanas'ev and Stesmans, 2000).", "The quick quench leaves defects in some films, such as molecules of water, or silicon with under four anions."], "caution": "Some of these results are doubtful; see the notes after them.", "this_stack": {"electron_barrier_ev": 0.23, "hole_barrier_ev": 5.454, "r2scan_gap_at_one_k_point_ev": 1.468}, "mean_of_all_stacks": {"electron_barrier_ev": 0.354, "hole_barrier_ev": 5.329, "percent_with_a_gap": 100.0}, "stacks_in_the_mean": "9 of 16", "partly_crystallised": false, "strongest_bragg_peak_of_the_cations": 0.194, "closest_pair_across_without_hydrogen": {"atoms": "Se–O", "angstrom": 2.95}, "hydrogens_on_no_anion": 0, "oxygens_with_two_or_more_hydrogens": 1, "silicons_with_under_four_anions": 0, "quench_ps": 14.7, "structure_from_learned_potential": {"lattice_angstrom": [[11.424, 0.0, 0.0], [-5.712, 9.894, 0.0], [0.0, 0.0, 27.96]], "sites_fractional": [["W", 0.1817, 0.6756, 0.0589], ["Se", 0.8517, 0.3433, 0.0008], ["Se", 0.848, 0.3423, 0.1183], ["W", 0.3479, 0.009, 0.0585], ["Se", 0.015, 0.675, 0.999], ["Se", 0.0144, 0.6765, 0.1177], ["W", 0.1819, 0.1754, 0.0585], ["Se", 0.8478, 0.8421, 0.9985], ["Se", 0.8474, 0.8417, 0.1175], ["W", 0.3486, 0.5086, 0.0584], ["Se", 0.0155, 0.1765, 0.9993], ["Se", 0.0146, 0.174, 0.118], ["W", 0.5146, 0.8421, 0.058], ["Se", 0.1812, 0.5087, 0.9996], ["Se", 0.1836, 0.5097, 0.1182], ["W", 0.5143, 0.3416, 0.0585], ["Se", 0.1817, 0.0091, 0.9988], ["Se", 0.1808, 0.0083, 0.118], ["W", 0.6814, 0.6749, 0.058], ["Se", 0.3482, 0.3418, 0.9988], ["Se", 0.3482, 0.3421, 0.1182], ["W", 0.8478, 0.0084, 0.0582], ["Se", 0.5145, 0.675, 0.9985], ["Se", 0.5157, 0.676, 0.1174], ["W", 0.681, 0.1757, 0.0585], ["Se", 0.3474, 0.8419, 0.999], ["Se", 0.3487, 0.8424, 0.118], ["W", 0.848, 0.5093, 0.0588], ["Se", 0.5149, 0.1754, 0.9991], ["Se", 0.5146, 0.1754, 0.1182], ["W", 0.0143, 0.8424, 0.0581], ["Se", 0.6815, 0.5073, 0.9988], ["Se", 0.6808, 0.5088, 0.118], ["W", 0.0169, 0.3427, 0.0596], ["Se", 0.6819, 0.0101, 0.9986], ["Se", 0.6805, 0.0087, 0.117], ["O", 0.5701, 0.9391, 0.7968], ["Ge", 0.4994, 0.2415, 0.5912], ["O", 0.4643, 0.5157, 0.2855], ["O", 0.1395, 0.0103, 0.5418], ["O", 0.1037, 0.4738, 0.4197], ["O", 0.5708, 0.1809, 0.4386], ["O", 0.5294, 0.3239, 0.8815], ["O", 0.1612, 0.8788, 0.7705], ["O", 0.4106, 0.7449, 0.5658], ["O", 0.2363, 0.2194, 0.8766], ["O", 0.3232, 0.8494, 0.8399], ["O", 0.9875, 0.3071, 0.2241], ["O", 0.3996, 0.2612, 0.4777], ["O", 0.5304, 0.6252, 0.5169], ["Ge", 0.4369, 0.3922, 0.7187], ["Si", 0.2186, 0.6281, 0.712], ["O", 0.2812, 0.6811, 0.6594], ["O", 0.3231, 0.7492, 0.7466], ["O", 0.3694, 0.6536, 0.2258], ["O", 0.7304, 0.2802, 0.9102], ["Si", 0.4941, 0.5687, 0.8002], ["O", 0.028, 0.2363, 0.7016], ["Ge", 0.2526, 0.9493, 0.8237], ["Ge", 0.1799, 0.0543, 0.6022], ["Si", 0.897, 0.9076, 0.4141], ["O", 0.8985, 0.6457, 0.6574], ["Si", 0.011, 0.572, 0.319], ["O", 0.2153, 0.4877, 0.7238], ["O", 0.121, 0.615, 0.2136], ["O", 0.8126, 0.3817, 0.703], ["O", 0.4356, 0.3844, 0.6578], ["O", 0.5428, 0.3283, 0.7343], ["O", 0.0998, 0.3111, 0.7926], ["O", 0.7425, 0.0876, 0.449], ["Ge", 0.0946, 0.0711, 0.8539], ["Ge", 0.2791, 0.6268, 0.6014], ["Ge", 0.6724, 0.6959, 0.555], ["Ge", 0.6399, 0.9159, 0.4392], ["Ge", 0.5531, 0.2709, 0.4859], ["O", 0.6025, 0.6279, 0.6111], ["O", 0.1481, 0.1926, 0.4784], ["O", 0.6753, 0.4421, 0.4854], ["O", 0.1212, 0.9127, 0.6393], ["Ge", 0.6558, 0.0942, 0.313], ["O", 0.9163, 0.9685, 0.2906], ["O", 0.6441, 0.6325, 0.8218], ["Ge", 0.8422, 0.9744, 0.5839], ["Si", 0.7727, 0.9279, 0.265], ["Ge", 0.822, 0.5405, 0.5181], ["O", 0.1683, 0.6161, 0.3106], ["O", 0.0041, 0.3747, 0.5131], ["Ge", 0.557, 0.4419, 0.3065], ["Si", 0.4421, 0.7019, 0.5139], ["O", 0.3047, 0.8544, 0.3577], ["Ge", 0.6604, 0.1091, 0.7796], ["O", 0.8238, 0.1362, 0.7854], ["O", 0.2681, 0.2887, 0.7342], ["O", 0.9097, 0.796, 0.3827], ["O", 0.8032, 0.0017, 0.2133], ["O", 0.7971, 0.5099, 0.8486], ["O", 0.6689, 0.7673, 0.2537], ["Si", 0.28, 0.1707, 0.343], ["O", 0.0688, 0.6072, 0.7209], ["O", 0.937, 0.8753, 0.7139], ["O", 0.3016, 0.484, 0.601], ["Ge", 0.8606, 0.6503, 0.3508], ["O", 0.285, 0.8591, 0.261], ["Ge", 0.0152, 0.8945, 0.7685], ["Si", 0.9932, 0.0995, 0.3268], ["Ge", 0.636, 0.2759, 0.6982], ["O", 0.1301, 0.6027, 0.5758], ["Ge", 0.41, 0.798, 0.7997], ["O", 0.6146, 0.2717, 0.6367], ["O", 0.8092, 0.6804, 0.5357], ["O", 0.0727, 0.0577, 0.791], ["O", 0.8137, 0.5931, 0.7506], ["Ge", 0.4493, 0.4759, 0.607], ["O", 0.2113, 0.4611, 0.8876], ["O", 0.1266, 0.1695, 0.6194], ["O", 0.8288, 0.3442, 0.4369], ["O", 0.1556, 0.1842, 0.321], ["O", 0.4788, 0.3739, 0.5676], ["Si", 0.0542, 0.0507, 0.505], ["O", 0.5112, 0.834, 0.4801], ["O", 0.4982, 0.5561, 0.7421], ["O", 0.739, 0.8428, 0.4296], ["O", 0.404, 0.4123, 0.8178], ["O", 0.3771, 0.6391, 0.3943], ["Ge", 0.9825, 0.4525, 0.4618], ["O", 0.6896, 0.9641, 0.3035], ["O", 0.9554, 0.6714, 0.2966], ["Ge", 0.2682, 0.5172, 0.4346], ["O", 0.9507, 0.5693, 0.3728], ["O", 0.2575, 0.1499, 0.4001], ["O", 0.6527, 0.2365, 0.8115], ["Ge", 0.7896, 0.625, 0.8093], ["O", 0.4924, 0.0566, 0.3043], ["O", 0.6989, 0.8618, 0.5529], ["O", 0.984, 0.9391, 0.4628], ["O", 0.3094, 0.3936, 0.424], ["O", 0.8445, 0.4543, 0.567], ["O", 0.7431, 0.2022, 0.2648], ["Si", 0.2803, 0.2494, 0.4449], ["O", 0.9473, 0.3359, 0.8631], ["O", 0.9273, 0.4272, 0.2943], ["Si", 0.9059, 0.2882, 0.2738], ["O", 0.9655, 0.5902, 0.4816], ["Ge", 0.9538, 0.2153, 0.826], ["Ge", 0.9017, 0.5558, 0.7078], ["O", 0.6244, 0.4022, 0.2574], ["O", 0.4256, 0.6578, 0.8187], ["Ge", 0.6821, 0.3388, 0.8613], ["Ge", 0.3877, 0.2678, 0.8457], ["O", 0.6838, 0.5538, 0.3467], ["O", 0.2978, 0.5884, 0.4913], ["Si", 0.1507, 0.3293, 0.7376], ["O", 0.61, 0.1219, 0.7218], ["O", 0.9117, 0.7946, 0.8159], ["Ge", 0.2551, 0.6929, 0.2561], ["Ge", 0.4068, 0.7824, 0.3651], ["O", 0.1425, 0.9496, 0.8692], ["Ge", 0.9541, 0.8183, 0.6572], ["O", 0.8445, 0.0847, 0.6269], ["O", 0.3484, 0.112, 0.613], ["Ge", 0.4961, 0.6728, 0.2673], ["O", 0.8655, 0.8518, 0.614], ["Ge", 0.0092, 0.2156, 0.6401], ["O", 0.2588, 0.0339, 0.3177], ["Si", 0.3338, 0.949, 0.31], ["O", 0.0126, 0.3599, 0.618], ["O", 0.4305, 0.2972, 0.3342], ["O", 0.9627, 0.1011, 0.8683], ["O", 0.5541, 0.1942, 0.5401], ["O", 0.9477, 0.0705, 0.5374], ["Ge", 0.9916, 0.4403, 0.5683], ["O", 0.3661, 0.1244, 0.8139], ["O", 0.5572, 0.9164, 0.3863], ["Si", 0.7143, 0.1973, 0.4215], ["O", 0.7206, 0.1906, 0.3639], ["O", 0.949, 0.0429, 0.381], ["O", 0.9455, 0.2066, 0.3118], ["O", 0.4354, 0.7544, 0.3053], ["H", 0.8763, 0.0935, 0.21], ["H", 0.6586, 0.3416, 0.2644], ["H", 0.0337, 0.3985, 0.2114], ["H", 0.0573, 0.6459, 0.2191], ["H", 0.2719, 0.5248, 0.8641], ["H", 0.2251, 0.3841, 0.8848], ["H", 0.0421, 0.3961, 0.8737], ["H", 0.8195, 0.293, 0.9016]]}, "structure_after_r2scan": {"lattice_angstrom": [[11.424, 0.0, 0.0], [-5.712, 9.894, 0.0], [0.0, 0.0, 27.96]], "sites_fractional": [["W", 0.2511, 0.7673, 0.0562], ["Se", 0.9178, 0.4345, 0.9965], ["Se", 0.9171, 0.4336, 0.1155], ["W", 0.4169, 0.1004, 0.0569], ["Se", 0.0842, 0.7674, 0.9965], ["Se", 0.084, 0.7674, 0.1158], ["W", 0.2509, 0.2673, 0.0561], ["Se", 0.9178, 0.9341, 0.9962], ["Se", 0.9175, 0.9338, 0.1158], ["W", 0.4175, 0.6008, 0.0558], ["Se", 0.0839, 0.2669, 0.9963], ["Se", 0.0845, 0.2675, 0.1157], ["W", 0.5841, 0.9339, 0.0563], ["Se", 0.251, 0.6016, 0.9961], ["Se", 0.2517, 0.6004, 0.1154], ["W", 0.5835, 0.4341, 0.0566], ["Se", 0.2512, 0.1005, 0.9966], ["Se", 0.2501, 0.1009, 0.1162], ["W", 0.7509, 0.7674, 0.0561], ["Se", 0.4176, 0.4337, 0.9962], ["Se", 0.4168, 0.4345, 0.116], ["W", 0.9174, 0.1004, 0.0561], ["Se", 0.5845, 0.7679, 0.9963], ["Se", 0.5839, 0.7668, 0.1159], ["W", 0.7502, 0.2675, 0.056], ["Se", 0.4176, 0.9346, 0.9967], ["Se", 0.4176, 0.9334, 0.1164], ["W", 0.9172, 0.6008, 0.0562], ["Se", 0.5821, 0.267, 0.9974], ["Se", 0.5842, 0.2676, 0.1165], ["W", 0.0841, 0.9343, 0.0562], ["Se", 0.7501, 0.5999, 0.9964], ["Se", 0.7508, 0.601, 0.1161], ["W", 0.0848, 0.4345, 0.0559], ["Se", 0.7507, 0.1005, 0.9966], ["Se", 0.7506, 0.1017, 0.1155], ["O", 0.5545, 0.9197, 0.7978], ["Ge", 0.4871, 0.223, 0.5924], ["O", 0.4416, 0.4902, 0.2919], ["O", 0.1211, 0.9913, 0.5411], ["O", 0.0858, 0.4508, 0.4197], ["O", 0.5494, 0.1591, 0.4393], ["O", 0.5279, 0.3119, 0.8799], ["O", 0.151, 0.8605, 0.7714], ["O", 0.3932, 0.7181, 0.5667], ["O", 0.2334, 0.203, 0.8763], ["O", 0.3058, 0.8211, 0.8405], ["O", 0.9657, 0.2889, 0.2251], ["O", 0.3786, 0.239, 0.4792], ["O", 0.5139, 0.6031, 0.5164], ["Ge", 0.4243, 0.3712, 0.72], ["Si", 0.2042, 0.6077, 0.7127], ["O", 0.2615, 0.6595, 0.6593], ["O", 0.3122, 0.7277, 0.7466], ["O", 0.3444, 0.6206, 0.2292], ["O", 0.7291, 0.2665, 0.9108], ["Si", 0.4829, 0.5473, 0.7999], ["O", 0.0114, 0.2169, 0.7016], ["Ge", 0.241, 0.9269, 0.8254], ["Ge", 0.1639, 0.0352, 0.6013], ["Si", 0.8736, 0.8842, 0.4143], ["O", 0.8881, 0.6281, 0.6579], ["Si", 0.9874, 0.5458, 0.3194], ["O", 0.2018, 0.4671, 0.7228], ["O", 0.0926, 0.5834, 0.2128], ["O", 0.7987, 0.364, 0.7027], ["O", 0.4348, 0.3687, 0.6589], ["O", 0.5266, 0.3028, 0.7356], ["O", 0.089, 0.2916, 0.7919], ["O", 0.7203, 0.0653, 0.4497], ["Ge", 0.0887, 0.055, 0.8556], ["Ge", 0.2609, 0.6012, 0.6023], ["Ge", 0.6554, 0.6749, 0.5544], ["Ge", 0.6168, 0.8936, 0.4398], ["Ge", 0.5331, 0.2498, 0.4864], ["O", 0.5863, 0.6119, 0.611], ["O", 0.1281, 0.1728, 0.4782], ["O", 0.6556, 0.421, 0.4857], ["O", 0.1073, 0.8924, 0.6376], ["Ge", 0.6329, 0.0665, 0.3134], ["O", 0.8969, 0.9466, 0.2892], ["O", 0.6323, 0.6118, 0.8219], ["Ge", 0.8252, 0.9528, 0.5848], ["Si", 0.7479, 0.8998, 0.2663], ["Ge", 0.8032, 0.5175, 0.5182], ["O", 0.143, 0.5852, 0.3095], ["O", 0.9827, 0.3511, 0.5118], ["Ge", 0.5371, 0.4168, 0.3097], ["Si", 0.4227, 0.6771, 0.5142], ["O", 0.2772, 0.8243, 0.3578], ["Ge", 0.6513, 0.0899, 0.7814], ["O", 0.8118, 0.1093, 0.7883], ["O", 0.2529, 0.2671, 0.7313], ["O", 0.8873, 0.7691, 0.3857], ["O", 0.7617, 0.9647, 0.214], ["O", 0.7946, 0.4953, 0.8475], ["O", 0.6458, 0.7373, 0.2585], ["Si", 0.2593, 0.1436, 0.3436], ["O", 0.0548, 0.587, 0.7227], ["O", 0.9315, 0.8619, 0.714], ["O", 0.2858, 0.4596, 0.604], ["Ge", 0.8401, 0.6237, 0.3537], ["O", 0.2584, 0.8285, 0.2611], ["Ge", 0.0074, 0.8798, 0.7692], ["Si", 0.9725, 0.0756, 0.326], ["Ge", 0.6226, 0.2541, 0.6996], ["O", 0.1138, 0.5773, 0.5751], ["Ge", 0.3967, 0.7754, 0.8004], ["O", 0.5988, 0.2424, 0.6379], ["O", 0.7922, 0.6582, 0.5363], ["O", 0.0665, 0.0423, 0.7923], ["O", 0.7985, 0.5759, 0.7501], ["Ge", 0.4366, 0.4564, 0.6086], ["O", 0.1975, 0.4373, 0.8906], ["O", 0.111, 0.1491, 0.6202], ["O", 0.8073, 0.3211, 0.4364], ["O", 0.1356, 0.1587, 0.322], ["O", 0.4706, 0.3582, 0.5689], ["Si", 0.0339, 0.0318, 0.5052], ["O", 0.4911, 0.8117, 0.4818], ["O", 0.4863, 0.537, 0.7416], ["O", 0.7149, 0.8201, 0.429], ["O", 0.3958, 0.3875, 0.8143], ["O", 0.3608, 0.62, 0.3972], ["Ge", 0.9617, 0.4299, 0.4604], ["O", 0.6729, 0.9395, 0.3074], ["O", 0.9314, 0.6463, 0.299], ["Ge", 0.2496, 0.493, 0.435], ["O", 0.9346, 0.5463, 0.3748], ["O", 0.2368, 0.1239, 0.4011], ["O", 0.6515, 0.2242, 0.8111], ["Ge", 0.7799, 0.6082, 0.8097], ["O", 0.4683, 0.0236, 0.3042], ["O", 0.6852, 0.8416, 0.5521], ["O", 0.9582, 0.919, 0.464], ["O", 0.2917, 0.3705, 0.4234], ["O", 0.8271, 0.4328, 0.5672], ["O", 0.7203, 0.1736, 0.2654], ["Si", 0.2609, 0.2262, 0.4449], ["O", 0.9405, 0.3216, 0.8619], ["O", 0.896, 0.3985, 0.2972], ["Si", 0.8829, 0.2645, 0.2744], ["O", 0.9461, 0.5674, 0.4815], ["Ge", 0.9459, 0.1974, 0.8271], ["Ge", 0.8885, 0.5377, 0.7087], ["O", 0.6062, 0.3838, 0.2598], ["O", 0.4142, 0.6359, 0.8186], ["Ge", 0.6816, 0.3247, 0.8621], ["Ge", 0.3835, 0.2475, 0.8454], ["O", 0.6635, 0.5227, 0.3514], ["O", 0.2788, 0.5611, 0.4923], ["Si", 0.1368, 0.3089, 0.7369], ["O", 0.603, 0.103, 0.7232], ["O", 0.9004, 0.7781, 0.8155], ["Ge", 0.2263, 0.662, 0.2544], ["Ge", 0.3843, 0.7589, 0.366], ["O", 0.1315, 0.9296, 0.8704], ["Ge", 0.9421, 0.8001, 0.6574], ["O", 0.8268, 0.0609, 0.6285], ["O", 0.3324, 0.0964, 0.6125], ["Ge", 0.4723, 0.6446, 0.2705], ["O", 0.85, 0.8309, 0.6146], ["Ge", 0.9919, 0.1933, 0.6403], ["O", 0.2372, 0.007, 0.3182], ["Si", 0.3089, 0.919, 0.3098], ["O", 0.9944, 0.3355, 0.6167], ["O", 0.4112, 0.2687, 0.3361], ["O", 0.959, 0.0877, 0.8698], ["O", 0.5389, 0.1754, 0.5406], ["O", 0.932, 0.0542, 0.5393], ["Ge", 0.9731, 0.4165, 0.5673], ["O", 0.361, 0.1004, 0.8156], ["O", 0.5302, 0.8962, 0.3886], ["Si", 0.6917, 0.1737, 0.4214], ["O", 0.6947, 0.1655, 0.3641], ["O", 0.9264, 0.0171, 0.3803], ["O", 0.9271, 0.185, 0.312], ["O", 0.4183, 0.7324, 0.3078], ["H", 0.828, 0.0572, 0.2071], ["H", 0.646, 0.3273, 0.2656], ["H", 0.0009, 0.3767, 0.21], ["H", 0.0563, 0.6408, 0.2038], ["H", 0.2629, 0.505, 0.8693], ["H", 0.2148, 0.3622, 0.889], ["H", 0.0339, 0.3783, 0.8746], ["H", 0.819, 0.2801, 0.903]]}, "definitions": "The barrier for holes is the channel's valence edge less the insulator's, and that for electrons is the insulator's conduction edge less the channel's. By our own rule, the glass's valence edge passes over one filled level for every 20 anions, which in oxides usually puts it 0.2 to 0.7 eV under the highest, and with nitrogen can put it further. Its conduction edge passes over up to as many empty levels that are spread over fewer than ten atoms.", "notes_on_the_results": {"caveats": ["The barriers rest on the dipoles of the film's faces, which the potential and the assumed amount of hydrogen set, and the standard errors leave that out. The potential feels no long-range field, and nothing keeps a film unpolarised. So a stack's barriers are for the film's middle, between faces whose own can differ by up to 1 eV in the stacks that count. An insulator that is grown on a sheet may meet it quite differently, and its screening of the sheet's gap isn't included."]}, "run_times": ["r²SCAN and HSE06 on the channel in our DFT code, 2 runs (3 to 12 atoms): 24 to 45 s each on 16 vCPUs (AMD EPYC, Intel Xeon).", "melt, quench and vibrations of the glass with PET-MAD, 6 runs (111 atoms): 1,515 to 1,641 s each on 4 vCPUs (AMD EPYC).", "r²SCAN relaxation of the glass in our DFT code, 6 runs (111 atoms): 100 to 684 s each on 16 vCPUs (AMD EPYC).", "levels of the glass in our DFT code, once with HSE06 and twice with dielectric-dependent PBE0, 6 runs (111 atoms): 326 to 715 s each on 16 vCPUs (AMD EPYC, Intel Xeon).", "melt and quench of the film with PET-MAD, 16 runs (150 atoms): 1,009 to 2,237 s each on 4 vCPUs (AMD EPYC, Intel Xeon).", "relaxation of the sheet on the film with PET-MAD and D3, 16 runs (186 atoms): 239 to 808 s each on 4 vCPUs (AMD EPYC, Intel Xeon).", "r²SCAN+rVV10 relaxation of the stack in our DFT code, 16 runs (186 atoms): 89 to 171 s each on 16 vCPUs (AMD EPYC, Intel Xeon)."]}